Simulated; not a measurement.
{"material": "amorphous Ge₂₆Ag₇Se₄₅Te₂₂", "nominal_atomic_percent": {"Ag": 7.0, "Ge": 26.0, "Se": 45.0, "Te": 22.0}, "how_its_cells_were_made": "The learned potential PET-MAD-S 1.6 cooled 6 melts of about 100 atoms (starting temperature 1000 to 1100 K) at 7.5 to 8.3 K/ps, under 1 GPa and with its pressure corrected to DFT's, to 45% of their starting temperature, and then to 300 K in a few ps. VASP, in r²SCAN+rVV10 without spin, then relaxed each glass's atoms and volume at 0 K. The melts were cooled under a load, which was chosen to bring six trial glasses near their measured densities. So fast a quench leaves more disorder than a real glass has, and the composition may really crystallise or unmix.", "cell": "Number 4 of 6. One cell's values scatter about the glass's.", "atoms_in_the_cell": {"Ag": 8, "Ge": 26, "Se": 45, "Te": 22}, "structure": {"method": "A learned potential's quench, last relaxed in r²SCAN+rVV10 by our DFT code.", "cubic_cell_side_angstrom": 14.386, "positions_angstrom": {"Ag": [[0.7, 13.03, 5.52], [7.58, 3.19, 4.28], [8.4, 0.39, 12.11], [9.03, 6.41, 11.36], [8.2, 4.07, 9.77], [8.58, 11.87, 3.55], [11.93, 10.92, 4.81], [9.14, 9.4, 9.67]], "Ge": [[0.58, 14.07, 11.79], [4.07, 6.19, 5.95], [5.97, 14.1, 1.87], [0.88, 3.33, 12.89], [9.65, 4.85, 7.78], [5.59, 7.07, 9.41], [5.07, 0.64, 4.02], [2.32, 6.11, 13.1], [8.06, 7.62, 6.11], [13.63, 8.3, 8.09], [11.66, 2.22, 8.85], [7.07, 9.97, 0.84], [10.43, 11.59, 9.11], [12.92, 3.1, 12.04], [3.95, 9.17, 13.01], [8.33, 0.5, 1.55], [12.46, 0.6, 0.39], [3.7, 2.64, 4.46], [3.94, 1.29, 7.91], [1.6, 8.21, 10.19], [11.93, 13.8, 2.48], [5.35, 1.29, 10.6], [2.83, 8.62, 4.5], [0.02, 2.25, 3.19], [12.1, 7.82, 0.25], [11.42, 12.05, 12.9]], "Se": [[10.52, 6.93, 6.61], [1.01, 4.91, 0.27], [6.94, 0.9, 5.33], [11.47, 5.6, 14.11], [13.14, 2.74, 1.25], [1.77, 1.22, 13.36], [9.56, 1.83, 9.83], [5.36, 13.22, 10.45], [6.12, 2.08, 8.48], [2.45, 2.48, 6.5], [3.48, 13.31, 4.81], [7.64, 12.75, 10.47], [14.16, 14.27, 3.37], [4.89, 14.18, 14.18], [10.41, 8.39, 1.91], [11.98, 4.55, 8.54], [13.66, 13.11, 13.78], [0.77, 6.56, 8.69], [13.56, 3.62, 4.98], [2.98, 1.38, 10.08], [4.36, 6.89, 13.89], [5.17, 4.6, 4.52], [7.15, 8.54, 8.27], [8.71, 2.66, 0.59], [6.47, 2.1, 12.42], [6.72, 8.01, 2.24], [9.25, 13.48, 14.28], [3.97, 8.83, 10.17], [11.22, 1.64, 13.01], [12.36, 11.49, 2.36], [12.2, 11.66, 7.35], [2.25, 2.8, 2.6], [6.35, 9.93, 12.98], [13.63, 1.92, 10.1], [9.85, 3.29, 5.88], [11.3, 7.91, 8.69], [4.95, 8.37, 5.56], [2.37, 4.49, 11.38], [11.62, 12.99, 10.63], [3.11, 9.1, 2.21], [1.9, 6.49, 5.03], [0.17, 10.02, 9.49], [4.42, 5.42, 8.15], [12.21, 1.05, 6.82], [0.92, 7.93, 12.43]], "Te": [[13.63, 8.74, 5.47], [9.26, 10.02, 5.63], [1.45, 10.34, 5.96], [9.59, 10.8, 1.12], [12.7, 5.56, 3.62], [6.73, 3.92, 1.64], [3.33, 12.1, 0.25], [9.7, 0.06, 3.79], [7.27, 11.82, 6.41], [8.6, 13.55, 8.15], [8.43, 6.34, 1.27], [2.33, 12.06, 12.08], [14.35, 7.83, 1.57], [0.93, 10.47, 1.84], [11.71, 5.38, 11.4], [4.21, 13.13, 7.29], [9.78, 4.98, 3.86], [6.45, 5.47, 11.25], [5.88, 11.56, 2.65], [12.16, 9.28, 12.45], [9.36, 8.99, 12.33], [13.73, 13.65, 7.83]]}}, "density": {"method": "The volume that VASP's r²SCAN+rVV10 gave after the learned potential's quench.", "known_error": "It was about 4% under the measured density in 32 chalcogenide glasses and films.", "g_per_cm3": 5.08}, "thermal_conductivity": {"method": "Calculated by the harmonic theory of Allen and Feldman, in r²SCAN+rVV10 without spin, by our plane-wave PAW DFT code. That relaxed the cell's atoms again at its volume, to 0.003 eV/Å, and found its force constants by perturbation theory, at 420 eV and Γ. They were interpolated to 4×4×4 wavevectors, with the long-ranged forces of the Born charges. A mode's diffusivity sums its couplings to the others by the heat flux, and we gave that sum's delta function a Gaussian's standard deviation of 0.34 meV, which is four spacings of the lower half of the modes. The modes have Bose–Einstein statistics, and the structure is frozen at every temperature. Anharmonicity, the long free paths of sound waves, any electrons' heat and a film's interfaces are left out.", "known_error": "It usually reads low, and it failed its check on changes. For about 35 chalcogenide glasses and films at room temperature, it gave a median of about 0.75 of the measured value, and 0.6 to 1.15 for eight in ten. Most bulk selenides read about 0.7, as did Ge₂Sb₂Te₅, the best-measured film, while one laboratory's films and two Te-rich glasses mostly read high. It followed the changes among bulk Ge–Ga–Se glasses, but among like tellurides it did worse than assuming none. Other temperatures are unchecked, and many such glasses soften or crystallise below 600 K.", "at_300_k_w_per_m_k": 0.157, "along_x_y_and_z_at_300_k_w_per_m_k": [0.161, 0.161, 0.149], "by_temperature_w_per_m_k": {"100 K": 0.143, "150 K": 0.151, "200 K": 0.154, "250 K": 0.156, "300 K": 0.157, "400 K": 0.158, "500 K": 0.158, "600 K": 0.158}}, "dielectric_response": {"method": "Perturbation theory in r²SCAN+rVV10 by our DFT code, on one shifted k-point, with the ions' part from the harmonic modes at Γ. One soft mode can dominate that part in a cell.", "known_error": "These weren't checked against measurements, and defect levels in a quenched cell's gap can inflate them. In 99 chalcogenide cells the electronic constant was a median 6% above that of a method in VASP, and the static one 9%. In this cell, the program warned that the k-points may be too few for this response.", "electronic_dielectric_constant": 11.1, "static_dielectric_constant": 17.7, "mean_born_charges_e": {"Ag": 0.92, "Ge": 2.37, "Se": -1.58, "Te": 0.09}}, "run_times": ["r²SCAN+rVV10 relaxation, perturbation theory with a field and Allen–Feldman sums in our DFT code (101 atoms): 4,035 s on 16 vCPUs (AMD EPYC)."]}